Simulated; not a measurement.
{"formula": "RbDyS2", "space_group": "R-3m", "property": "point defect", "of": {"defect": "interstitial S"}, "method": {"name": "HSE06 supercell at one k-point, with the atoms held where r²SCAN+rVV10 left them after a search in PBEsol, and corrected for its size", "program": "VASP 6.6.1, with our DFT code for the band gap and the permittivities, and pydefect 0.10.1 for the correction"}, "notes": ["Charges from +2 to −2 were calculated, in a supercell of 48 atoms whose images lie 11.3 Å apart. There, at one mean-value k-point, away from Γ, VASP relaxed 16 defect structures with PBEsol, and then, with r²SCAN+rVV10, the best at each charge that the defect held. A relaxation stops, often at its first step in the second functional, once it is predicted to gain under 4 meV more in the first or 8 meV in the second, and that gain is counted. One that runs out of steps may have up to 50 meV left. The size correction (after Kumagai and Oba) uses a static permittivity of 7.3 to 13.0 by axis.", "Only its likeliest places were calculated, so a lower one may have been missed. Only the nearest neighbours are listed, so longer bonds may be left out.", "The remaining notes are on the crystal's structure and ground state.", "Dy is calculated as trivalent, with its 4f electrons held in the core, so their moment and levels are left out. Its PAW file is pslibrary's, regenerated with an added f projector that was set by agreement with VASP.", "The gap in r²SCAN+rVV10 is usually too narrow, but the 4f levels that are left out, above all Pr's and Tb's, can really lie inside a wide gap, and make the real one narrower still."], "caution": "Some of these results are doubtful; see the notes after them.", "values": {"host_band_gap_eV": 3.19, "stable_charges": [2, 0, -2], "transition_levels": [{"charges": "+2/0", "above_valence_band_eV": 0.47, "below_conduction_band_eV": 2.72}, {"charges": "0/-2", "above_valence_band_eV": 3.05, "below_conduction_band_eV": 0.14}]}, "structure": {"cell": {"a": 4.036, "c": 22.828}, "sites": [["Rb", "3a", 0, 0, 0], ["Dy", "3b", 0, 0, 0.5], ["S", "6c", 0, 0, 0.2312]], "relaxed_in": "r²SCAN+rVV10", "starting_structure": "a measured one from the Crystallography Open Database"}, "ground_state": {"method": "r²SCAN+rVV10", "program": "our DFT code", "energy_above_hull_meV_per_atom": 0, "magnetic_order_without_4f_moments": "none"}, "notes_on_the_results": {"notes": ["VASP then ran HSE06 on six of the defect's structures and on the perfect cell, with the atoms held. Those are the states that were stable in r²SCAN or might become so, and the hybrid hasn't tested any other charge. The valence-band top is the perfect cell's highest level, moved by r²SCAN's step from its k-point to the true top, and the gap of 3.2 eV is HSE06's by our DFT code. The 4f electrons of Dy are held in the core, so any band edge, level or trapping that they would bring is left out.", "As the Fermi level rises through the gap, the defect's charge goes from +2 to 0, then −2. (+2/0) lies 0.47 eV above the valence-band top and 2.72 eV below the conduction-band bottom. It takes more than one electron at once (negative U), and there the charge +1 lies 0.13 eV higher. (0/−2) lies 3.05 eV above the valence-band top and 0.14 eV below the conduction-band bottom. It takes more than one electron at once (negative U), and there the charge −1 lies 0.62 eV higher.", "Counting from the valence-band top, the study from r²SCAN+rVV10's energies, in the same gap, has (+2/0) at 0.44 eV; (0/−2) at 3.02 eV.", "At a charge of −2, it has 3 Dy at 2.58 Å, 4 S at 2.80 to 3.14 Å and 1 Rb at 2.81 Å. At a charge of 0, it has 1 S at 2.07 Å, and one S atom has moved 1.1 Å away from it. At a charge of +2, it has 2 S at 2.11 Å.", "That near the conduction-band bottom, and at so high a charge, (0/−2) may not lie in the gap at all, given the error of the correction for the cell's size.", "HSE06 often makes so wide a gap too narrow, by a few tenths of an eV or, in the widest, by over 2 eV, so levels may lie further from one edge or both than is given, and one just inside the true gap may be missed."], "on_the_method": {"known_error": "This sort of defect wasn't checked systematically, but donors' levels deeper than 0.1 eV were 0.3 eV from measured ones on average, and anion vacancies' 0.5 eV."}}, "run_times": {"this_property": ["Our DFT code, r²SCAN single point, 2 runs (4 atoms): 5 s (100 k-points) and 6 s (432 k-points) on 4 vCPUs (AMD EPYC).", "Our DFT code, r²SCAN single point with band energies, 3 runs (4 atoms): from 5 s (100 k-points, bands at 8 k-points) to 6 s (196 k-points, bands at 4 k-points) on 4 vCPUs (AMD EPYC), summing to 17 s.", "Our DFT code, HSE06 single point (4 atoms, 100 k-points): 11 s on 16 vCPUs (AMD EPYC).", "Our DFT code, r²SCAN DFPT Γ-point phonons, permittivity and Born charges with their ground state (4 atoms, 100 k-points, 240-point k-mesh for the field's response in a reduced basis, 1,400-point k-mesh for the sum of the electric susceptibility): 2.7 min on 4 vCPUs (AMD EPYC).", "pydefect, finite-size charge corrections, 27 runs: 2 to 4 s each on 4 vCPUs (AMD EPYC), summing to 65 s.", "Its runs, timed or not, include those on the perfect crystal, and the semilocal search for the defect's structures."]}}